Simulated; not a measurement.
{"material": "amorphous Si₈₇Ca₁₃ oxynitride with 14% N", "family": "silicate glasses and oxynitrides", "design": {"base": "Si", "second": "Ca", "second_percent": 13, "third": null, "third_percent": 0, "fourth": null, "fourth_percent": 0, "nitrogen": 14}, "nominal_atomic_percent": {"Ca": 4.73, "N": 8.9, "O": 54.7, "Si": 31.66}, "method": "One cell of this glass, which learned potentials quenched from the melt and DFT then relaxed. One cell's values scatter about the glass's. Springs kept the hot anions from pairing. So fast a quench leaves more disorder than a real glass has, and the composition may really crystallise or unmix. VASP then calculated the cells in r²SCAN+rVV10 at one k-point, without spin. A cell counts as relaxed if no force is over 0.15 eV/Å. A learned potential proposes how the ions follow a strain or a field, and directions in which it slides are pinned. That can leave one cell's modulus a fifth too high. The moduli are Voigt's averages, an upper bound. Neighbours are counted within 1.32 times the cation's usual distance to its three nearest anions, and their means are over the cations. The mean bond length averages each kind of bond's median. The formation energy is from the elements' crystals and molecules, whose runs had their own cutoff and k-meshes, with no correction. The electrons' responses are plain r²SCAN's. The spectrum is of independent electrons on a finer mesh, with the empty bands raised by HSE06's shift. Tauc's line is fitted where α is 30,000 to 200,000 per cm, and no gap is given where it ends well below the cells' lowest transitions. The index is at 633 nm, from ε∞ in a finite field, with that spectrum's dispersion.", "check_against_measurements": {"summary": "Against measurements on dense films and bulk glasses of oxides and oxynitrides, this method's mean error, and its root-mean-square error in a change, were: density 1% low and 5% (45 cases); Young's modulus 18% low and 21% (29 cases); index 1% high and 3% (34 cases); dielectric constant κ 3% low and 37% (76 cases); Tauc gap 13% low and 23% (31 cases, and 1 with no value). Over amorphous materials of all sorts, they were 1% high and 2% for 50 bond lengths, and 1% high and 13% for 53 coordination numbers. No formation energy or thermal conductivity was compared.", "properties": {"density": {"bar": "met", "least_change_taken_as_resolved": "12%"}, "Young's modulus": {"bar": "missed, with an error in a change of 21% (23% among films), against a bar of 11% and 64% for predicting no change", "least_change_taken_as_resolved": "26%"}, "refractive index": {"bar": "missed, with an error in a change of 4.1% among films, against a bar of 3.5% and 19% for predicting no change", "least_change_taken_as_resolved": "7%"}, "dielectric constant κ": {"bar": "missed, with an error in a change of 37% (45% among films), against a bar of 15% and 90% for predicting no change", "least_change_taken_as_resolved": "45%"}, "Tauc gap": {"bar": "missed, with an error in a change of 23%, against a bar of 9% and 39% for predicting no change", "least_change_taken_as_resolved": "26%"}, "mean bond length": {"bar": "missed, with an error in a change of 2.7% among films, against a bar of 2% and 22% for predicting no change", "least_change_taken_as_resolved": "4%"}, "mean coordination number": {"bar": "missed, with an error in a change of 13% (15% among films), against a bar of 10% and 69% for predicting no change", "least_change_taken_as_resolved": "17%"}}}, "atoms_in_the_cell": {"Ca": 5, "N": 8, "O": 53, "Si": 30}, "density_g_per_cm3": 2.401, "youngs_modulus_gpa": 76.242, "mean_coordination": 4.257, "mean_bond_length_angstrom": 1.81, "formation_energy_ev_per_atom": -2.71, "static_dielectric_constant": 5.311, "refractive_index": 1.565, "tauc_gap_ev": 5.674, "bulk_modulus_gpa": 44.437, "shear_modulus_gpa": 31.4, "electronic_dielectric_constant": 2.409, "hse06_gap_between_levels_at_gamma_ev": 3.736, "failures": [], "structure_from_the_learned_potential": {"cubic_cell_side_angstrom": 11.152, "positions_angstrom": {"Ca": [[6.555, 3.599, 3.752], [7.974, 3.155, 9.083], [0.47, 6.199, 4.518], [5.037, 3.605, 7.347], [1.727, 5.234, 1.551]], "N": [[6.264, 4.862, 9.499], [7.268, 0.141, 6.571], [0.746, 0.816, 5.681], [5.822, 5.699, 6.953], [5.76, 2.462, 1.77], [4.681, 4.451, 4.832], [11.029, 6.01, 7.015], [7.829, 1.96, 4.524]], "O": [[3.346, 3.601, 2.562], [6.897, 5.969, 4.544], [4.612, 7.151, 4.883], [3.457, 2.795, 0.119], [2.199, 9.524, 9.807], [1.072, 2.398, 10.22], [1.213, 10.84, 3.229], [2.042, 3.827, 4.927], [2.554, 10.825, 7.504], [3.507, 0.609, 5.195], [7.051, 2.789, 7.067], [2.282, 9.376, 1.309], [6.301, 8.89, 6.596], [4.728, 9.835, 8.814], [2.05, 7.146, 5.931], [9.424, 1.772, 6.799], [2.891, 2.278, 6.948], [10.38, 4.087, 8.96], [0.523, 3.096, 7.0], [3.773, 10.879, 2.771], [6.312, 7.57, 8.76], [8.403, 5.722, 8.092], [1.892, 7.096, 8.574], [6.122, 6.925, 0.237], [4.797, 4.834, 0.816], [10.463, 3.096, 4.771], [2.437, 4.905, 7.3], [8.761, 4.775, 3.486], [2.004, 0.796, 0.981], [9.42, 7.213, 4.293], [8.532, 8.287, 0.302], [3.975, 8.102, 7.242], [3.188, 9.268, 4.861], [1.838, 7.241, 11.142], [10.796, 9.417, 4.852], [8.446, 5.653, 0.274], [1.745, 4.882, 10.026], [9.497, 2.557, 2.426], [9.929, 0.382, 3.812], [0.101, 4.686, 2.896], [7.446, 1.787, 10.733], [10.551, 6.912, 1.201], [3.209, 0.736, 9.752], [3.988, 6.286, 10.005], [7.841, 0.7, 2.039], [8.045, 9.399, 4.63], [10.338, 6.47, 9.729], [7.677, 7.005, 2.368], [5.659, 10.29, 4.49], [2.532, 5.87, 3.464], [10.865, 4.462, 0.258], [11.109, 9.196, 0.139], [9.764, 9.097, 2.502]], "Si": [[1.973, 3.567, 6.514], [5.393, 8.604, 7.892], [0.145, 10.936, 4.424], [10.028, 5.863, 0.057], [9.973, 8.467, 1.043], [10.777, 2.145, 6.045], [10.065, 3.758, 3.35], [3.249, 4.516, 3.98], [2.323, 10.795, 2.077], [4.42, 3.332, 1.326], [4.101, 10.524, 4.328], [8.723, 1.343, 3.288], [10.018, 5.669, 8.293], [3.496, 7.93, 5.713], [1.49, 6.306, 7.236], [7.614, 7.001, 0.759], [6.715, 6.004, 8.287], [0.441, 3.878, 10.044], [1.552, 8.868, 11.126], [9.441, 8.874, 4.095], [5.474, 5.859, 5.377], [7.82, 1.637, 6.195], [2.427, 1.649, 10.827], [6.861, 10.061, 5.611], [8.199, 6.28, 3.7], [2.418, 6.37, 9.881], [2.389, 0.789, 6.338], [3.227, 10.463, 8.946], [5.363, 5.65, 10.656], [6.98, 1.649, 1.049]]}}, "structure_relaxed_by_dft": {"cubic_cell_side_angstrom": 11.148, "positions_angstrom": {"Ca": [[6.532, 3.534, 3.895], [8.0, 3.126, 8.95], [0.437, 6.264, 4.503], [5.0, 3.668, 7.377], [1.746, 5.242, 1.558]], "N": [[6.235, 4.853, 9.453], [7.447, 0.052, 6.651], [0.693, 0.812, 5.727], [5.883, 5.7, 6.915], [5.821, 2.571, 1.792], [4.635, 4.454, 4.878], [11.007, 6.014, 6.986], [7.838, 1.887, 4.523]], "O": [[3.355, 3.62, 2.564], [6.833, 5.965, 4.47], [4.572, 7.151, 4.886], [3.484, 2.723, 0.166], [2.244, 9.48, 9.831], [1.098, 2.373, 10.234], [1.233, 10.801, 3.292], [2.032, 3.757, 4.908], [2.556, 10.809, 7.511], [3.448, 0.66, 5.192], [6.932, 2.729, 6.992], [2.263, 9.323, 1.36], [6.232, 8.888, 6.533], [4.745, 9.83, 8.802], [2.02, 7.199, 5.927], [9.372, 1.911, 6.854], [2.861, 2.28, 6.992], [10.403, 4.081, 8.964], [0.519, 3.118, 7.013], [3.777, 10.873, 2.788], [6.363, 7.577, 8.728], [8.416, 5.667, 8.111], [1.839, 7.094, 8.571], [6.13, 6.898, 0.201], [4.686, 4.864, 0.744], [10.469, 3.098, 4.776], [2.435, 4.935, 7.245], [8.729, 4.743, 3.524], [1.982, 0.739, 0.996], [9.375, 7.201, 4.279], [8.535, 8.268, 0.265], [3.972, 8.052, 7.279], [3.231, 9.312, 4.921], [1.847, 7.203, 11.144], [10.759, 9.391, 4.851], [8.467, 5.625, 0.24], [1.8, 4.85, 9.992], [9.518, 2.558, 2.425], [9.934, 0.359, 3.772], [0.076, 4.723, 2.9], [7.468, 1.899, 10.703], [10.551, 6.902, 1.195], [3.214, 0.706, 9.767], [4.001, 6.342, 9.918], [7.857, 0.739, 1.987], [7.993, 9.378, 4.575], [10.366, 6.46, 9.718], [7.691, 6.969, 2.322], [5.677, 10.445, 4.547], [2.493, 5.858, 3.497], [10.918, 4.459, 0.255], [11.12, 9.177, 0.123], [9.757, 9.077, 2.484]], "Si": [[1.966, 3.57, 6.503], [5.404, 8.596, 7.878], [0.124, 10.922, 4.449], [10.055, 5.843, 0.046], [9.972, 8.457, 1.02], [10.742, 2.174, 6.076], [10.059, 3.761, 3.36], [3.223, 4.501, 3.996], [2.316, 10.756, 2.114], [4.434, 3.363, 1.33], [4.111, 10.58, 4.358], [8.731, 1.334, 3.266], [10.036, 5.654, 8.289], [3.487, 7.947, 5.741], [1.466, 6.327, 7.214], [7.625, 6.973, 0.714], [6.739, 6.0, 8.268], [0.483, 3.857, 10.035], [1.568, 8.836, 11.142], [9.405, 8.868, 4.074], [5.45, 5.867, 5.365], [7.806, 1.576, 6.196], [2.434, 1.605, 10.854], [6.891, 10.085, 5.633], [8.166, 6.255, 3.673], [2.424, 6.365, 9.854], [2.35, 0.797, 6.366], [3.237, 10.439, 8.951], [5.334, 5.654, 10.604], [7.02, 1.746, 1.031]]}}, "run_times": ["melt and quench on the learned potential PET-MAD-S 1.6 (with VASP's single points, to correct its pressure), 6 runs (96 to 104 atoms): 3,801 to 4,262 s each on 4 vCPUs (Intel Xeon).", "r²SCAN+rVV10 relaxation in VASP, 6 runs (96 to 104 atoms): 430 to 1,670 s each on 16 vCPUs (AMD EPYC, Intel Xeon).", "r²SCAN response to a field in VASP, 4 runs (96 to 104 atoms): 866 to 1,873 s each on 16 vCPUs (AMD EPYC, Intel Xeon).", "r²SCAN+rVV10 force constants in VASP, 4 runs (96 to 104 atoms): 708 to 767 s each on 16 vCPUs (AMD EPYC).", "r²SCAN+rVV10 elastic constants in VASP, with no result: 693 s on 16 vCPUs (Intel Xeon).", "HSE06 levels in VASP, 4 runs (96 to 104 atoms): 164 to 200 s each on 16 vCPUs (AMD EPYC, Intel Xeon).", "r²SCAN optical spectrum in VASP, 4 runs (96 to 104 atoms): 373 to 726 s each on 16 vCPUs (AMD EPYC, Intel Xeon).", "r²SCAN response to a field in VASP (again, by damped steps, as the Born charges had missed their sum rule), 2 runs (96 to 102 atoms): 1,322 to 2,069 s each on 16 vCPUs (AMD EPYC, Intel Xeon).", "r²SCAN+rVV10 elastic constants in VASP, 5 runs (96 to 104 atoms): 736 to 1,494 s each on 16 vCPUs (AMD EPYC, Intel Xeon)."]}